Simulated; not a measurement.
{"formula": "Y5CuZn4", "space_group": "P4/mmm", "property": "plasma frequency and Fermi velocity", "method": {"name": "r²SCAN", "program": "The DFT code and BoltzTraP2 26.3.1", "known_error": "In our tests on 28 metals, its plasma frequencies missed the measured ones by 13% in the median and were mostly too high, most of all in the magnets Fe and FeSn, at 1.7 and 2.6 times the measured."}, "notes": ["BoltzTraP2 interpolated the bands from 1512 irreducible k-points. The sums over the Fermi surface are at 300 K, without spin–orbit coupling. The plasma frequency is Drude's, unscreened. All electrons are taken to have one mean free path λ, which isn't calculated. Correlations that make electrons heavier are left out."], "structure": {"cell": {"a": 3.541, "c": 17.762}, "sites": [["Y", "1a", 0, 0, 0], ["Y", "2g", 0, 0, 0.202], ["Y", "2g", 0, 0, 0.4043], ["Cu", "1d", 0.5, 0.5, 0.5], ["Zn", "2h", 0.5, 0.5, 0.1012], ["Zn", "2h", 0.5, 0.5, 0.3019]], "relaxed_in": "r²SCAN", "starting_structure": "a calculated one from the Alexandria database"}, "values": {"plasma_frequency_eV": 3.78, "rms_fermi_velocity_1e5_m_per_s": 3.74, "resistivity_times_mean_free_path_1e-16_ohm_m2": 13.9, "lowest_plasma_frequency_eV": 3.41, "highest_plasma_frequency_eV": 3.96, "resistivity_times_mean_free_path_along_best_axis_1e-16_ohm_m2": 12.9, "resistivity_times_mean_free_path_along_worst_axis_1e-16_ohm_m2": 16.7}, "ground_state": {"method": "r²SCAN", "program": "dft", "energy_above_hull_meV_per_atom": 6, "magnetic_order": "none"}, "notes_on_the_results": {"notes": ["The plasma frequency is 3.96 eV in the ab plane and 3.41 along c, with a root mean square of 3.78. On their own k-mesh, these sums have 0.87 states per eV and atom at the Fermi level.", "The resistivity times λ is 12.9 × 10⁻¹⁶ Ω m² in the ab plane and 16.7 along c, with a harmonic mean of 13.9."]}, "run_times": {"this_property": ["r²SCAN single point with band energies (10 atoms, 256 k-points, bands at 45 k-points): 20 s on 4 vCPUs (AMD EPYC).", "r²SCAN single point with band energies, 8 runs (10 atoms, 256 k-points): from 11 s (bands at 112 k-points) to 37 s (bands at 1,512 k-points) on 16 vCPUs (AMD EPYC), summing to 2.4 min.", "BoltzTraP2, band interpolation and Boltzmann transport, 5 runs (10 atoms): from 4 s (9 bands, 45 irreducible k-points) to 22 s (10 bands, 1,512 irreducible k-points) on 4 vCPUs (AMD EPYC), summing to 46 s.", "Together these used 43 vCPU-minutes."]}}